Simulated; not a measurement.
{"step": "Al(dmap)Cl2* → AlCl2* + dmap*", "abbreviations": {"dmap": "1-dimethylamino-2-propoxide, C5H12NO"}, "face": "θ-CuAl₂(001)", "about": "Part of a network of reactions for the thermal atomic layer deposition of CuAl2 on itself. The slab was cut from the crystal at rev-vdW-DF2's lattice (a = 6.044, c = 4.870 Å), and is 7.1 Å thick, with its lowest 55% of atoms held and Al outermost. In rev-vdW-DF2 it had the lowest surface energy of 29 endings of 9 low-index faces that aren't polar, each in its smallest cell, at chemical potentials midway between those of the film's equilibria with its two neighbouring solids. In rev-vdW-DF2's tests of this slab with Cl, CO and an adatom, a finer k-mesh than the energies' moved an energy of adsorption by up to 0.07 eV (5.8%), a wider cell (where the site was the same) by 0.02 eV (1.8%), and more held layers by 0.10 eV (8.0%), where the percentages are of those energies' mean size. The film is taken to be this form of the crystal, though it may grow in another, or be amorphous.", "method": "Plane-wave PAW DFT in our DFT code. rev-vdW-DF2 made the structures and vibrations, from starts that learned potentials proposed, and r²SCAN+rVV10, optB88-vdW and RPBE are single points on those structures. optB88-vdW is close kin to rev-vdW-DF2, so their agreement shows little, and RPBE has no dispersion, so it binds large fragments too weakly. A star marks what is adsorbed. Each fragment is alone in its cell on a clean face, where a film that grows is crowded and rough. Energies are electronic, with no zero-point energy unless they say so. The slab is Al80Cu30, with its lowest 60 atoms held, in a cell of 1.83 nm² by 27.5 Å, with a dipole correction. Its k-mesh is 2×2 shifted for structures and 3×3 for energies, which are extrapolated from a Gaussian smearing of 0.2 eV. Each energy had a search for lower electronic states. rev-vdW-DF2's also tested for a magnet, and the other methods have spin only where it found one. Wavenumbers are with the slab held still, so by the reduced mass the stretch of a bond to one of its atoms is too low, by up to about half where that atom is much the lighter. Reactants and products are each at their lowest found, and apart, from runs that aren't among those timed here. Free molecules and solids were relaxed in rev-vdW-DF2 too, in cells and meshes of their own, and each method has one cutoff for them and the slab. Atoms count as bonded within 1.22 times the sum of their covalent radii plus 0.1 Å, and hollows of different stacking aren't told apart.", "search": "The learned potential PET-MAD began 32 scans, and refined the lowest, which it also tried at 24 other places. Another learned potential climbed from 32 copies of the lowest tops. DFT tried 3 of the lowest paths, and a lower one may exist. Moves between sites and conformers are taken to be faster than the step. One calculator jumped between all these structures, which is the likely cause of any warning on its trajectory's energy.", "known_errors": ["Against 15 barriers of small molecules on Ru, Rh, Ir and NiAl, derived from measurements (three are those of functionals that match molecular beams, one of them RPBE), the mean absolute error was 0.41 eV (46% of the mean size) in rev-vdW-DF2, 0.50 (55%) in r²SCAN+rVV10, 0.35 (39%) in optB88-vdW and 0.16 (18%) in RPBE. On average rev-vdW-DF2 put the 7 from the gas 0.56 eV (77%) too low, the 5 splittings on the surface 0.29 eV (31%) too low and the 3 recombinations 0.28 eV (22%) too high. In rev-vdW-DF2, 29 differences between them of over 0.2 eV (0.87 on average) were 58% off, and 86% had the right sign. So rev-vdW-DF2 missed our pass mark (0.2 eV and 25%, with differences under 50% off and 85% right in sign). RPBE met it. Trends between faces are barely tested. No measured case had a halogen, a precursor or a large ligand, or was on Mo or a silicide.", "In all 26 whole reactions that were checked against tabulated enthalpies (of metal halides, carbonyls and RuO₄), all four methods put the way from the gaseous precursor to the film too far uphill, by a mean 1.6 to 1.9 eV a molecule (47% to 57% of the mean size). Their spread doesn't show this error, and how it's shared among the steps is unknown.", "A random 162 steps were searched again on PET-MAD alone, about three times as hard and from another seed. In rev-vdW-DF2 its top was over 0.1 eV lower (about 14% of a typical barrier) in 24, and that much higher in 11. Only 10 of the lower ones were converged saddles that lead to the products, and those were at most 0.5 eV lower.", "As a test of the program alone, VASP made r²SCAN+rVV10 single points on the same structures for 1099 steps of smaller fragments without spin. Its barriers differed from our DFT code's by a mean 0.004 eV (0.6% of their mean size), and by at most 0.03."], "outcome": "The top is a saddle that was converged on DFT's forces, with a negative curvature along its mode. DFT relaxations from its two sides gave the structures before and after it. Those could stop at 0.05 eV/Å, so either may be a shelf and no true minimum.", "top_above_the_reactants_eV": {"rev-vdW-DF2": 1.73, "r²SCAN+rVV10": 1.89, "optB88-vdW": 1.68, "RPBE": 1.45, "range": "0.44 eV, 26% of their mean size (0.21 eV without RPBE)"}, "top_above_the_free_molecule_eV": {"rev-vdW-DF2": -0.12, "r²SCAN+rVV10": -0.01, "optB88-vdW": -0.29, "RPBE": 0.98, "range": "1.27 eV, 363% of their mean size (0.28 eV without RPBE)", "signs": "differ, but only by RPBE's"}, "reaction_energy_eV": {"rev-vdW-DF2": 0.29, "r²SCAN+rVV10": 0.17, "optB88-vdW": 0.26, "RPBE": 0.23, "range": "0.12 eV, 51% of their mean size (0.12 eV without RPBE)", "signs": "agree"}, "rates": {"about": "By transition-state theory, at kT/h over the highest in free energy of the top and the two sides, with no tunnelling, diffusion or count of equivalent paths. Where two fragments meet, a constant is per site, and is to be multiplied by both coverages. The adsorbate's atoms vibrate harmonically on a rigid slab, with imaginary modes and those under 50 cm⁻¹ raised to that, which understates the entropy of what is loosely bound.", "°C": [200, 300, 400], "forward": {"rev-vdW-DF2_zero_point_change_to_the_top_eV": -0.09, "rev-vdW-DF2_prefactor_over_the_top_at_300_°C_per_s": "4.6e+13", "log10_rate_constant_per_s": {"rev-vdW-DF2": [-3.9, -0.8, 1.4], "r²SCAN+rVV10": [-5.5, -2.1, 0.3], "optB88-vdW": [-3.3, -0.3, 1.8], "RPBE": [-0.9, 1.7, 3.5], "range": [4.6, 3.8, 3.2], "range_without_RPBE": [2.2, 1.8, 1.5]}}, "backward": {"rev-vdW-DF2_zero_point_change_to_the_top_eV": -0.07, "rev-vdW-DF2_prefactor_over_the_top_at_300_°C_per_s": "2.6e+13", "log10_rate_constant_per_s": {"rev-vdW-DF2": [-1.3, 1.3, 3.1], "r²SCAN+rVV10": [-4.2, -1.1, 1.1], "optB88-vdW": [-1.1, 1.5, 3.3], "RPBE": [1.0, 3.2, 4.8], "range": [5.2, 4.3, 3.7], "range_without_RPBE": [3.1, 2.6, 2.2]}}, "from_the_gas": {"about": "Of an ideal gas that is trapped at every collision, and then either leaves or takes this step, on 15 sites a nm².", "collisions_per_site_and_s_at_10_Pa": [5700.0, 5200.0, 4800.0], "log10_chance_per_collision": {"rev-vdW-DF2": [-3.0, -3.1, -3.2], "r²SCAN+rVV10": [-4.1, -4.1, -4.0], "optB88-vdW": [-1.2, -1.6, -1.9], "RPBE": [-14.7, -12.7, -11.4], "range": [13.5, 11.1, 9.5], "range_without_RPBE": [2.9, 2.5, 2.1]}}}, "in_rev-vdW-DF2": {"apart": {"Al(dmap)Cl2*": "Al to 2 Al; O to 1 Al; Cl to 1 Al", "AlCl2*": "Al to 2 Al; Cl to 1 Al", "dmap*": "O to 2 Al; N to 1 Al"}, "along_the_path": {"before": {"eV_against_the_top_on_the_structures_mesh": -1.65, "parting_Al1–O8_Å": 1.92, "bonded": "Al to 2 Al; O to 1 Al; Cl to 1 Al"}, "top": {"eV_against_the_top_on_the_structures_mesh": 0.0, "parting_Al1–O8_Å": 3.61, "bonded": "Al to 2 Al; O to 1 Al; Cl to 1 Al"}, "after": {"eV_against_the_top_on_the_structures_mesh": -1.55, "parting_Al1–O8_Å": 4.6, "bonded": "Al to 2 Al; O to 2 Al; N to 1 Al; Cl to 1 Al"}}, "at_the_top": {"bonds_to_the_slab_Å": {"Al1–Al(s)": [2.6, 2.62], "O8–Al(s)": [1.72], "Cl21–Al(s)": [2.37]}, "own_bonds_Å": {"C2–C6": 1.53, "C6–O8": 1.42, "C6–C9": 1.53, "C9–N12": 1.46, "N12–C13": 1.46, "N12–C17": 1.45, "Al1–Cl21": 2.32, "Al1–Cl22": 2.15}, "bader_charge_e": -1.21, "bader_charges_e": {"Al1": 1.36, "C2": 0.02, "C6": 0.54, "O8": -1.4, "C9": 0.33, "N12": -0.95, "C13": 0.33, "C17": 0.33, "Cl21": -0.89, "Cl22": -0.81}, "work_function_eV": {"clean": 4.06, "with_it": 4.2}, "largest_move_of_a_slab_atom_Å": 0.72, "wavenumbers_cm-1": "92i 32 40 54 56 71 75 86 105 109 135 156 181 196 207 247 260 266 280 311 328 390 402 462 482 485 525 826 866 887 964 1027 1029 1051 1077 1078 1113 1137 1168 1246 1268 1283 1316 1337 1349 1383 1397 1414 1421 1430 1431 1434 1441 1449 2796 2809 2825 2874 2899 2924 2927 2986 2991 2993 3018 3051", "structure_Å": "Al1 0.00 0.00 2.18; C2 5.25 -1.44 3.32; H3 5.52 -1.65 4.37; H4 5.79 -2.17 2.68; H5 5.61 -0.43 3.07; C6 3.75 -1.54 3.11; H7 3.24 -0.86 3.82; O8 3.42 -1.07 1.81; C9 3.25 -2.97 3.35; H10 3.86 -3.43 4.17; H11 3.46 -3.55 2.44; N12 1.82 -3.07 3.65; C13 1.56 -2.73 5.05; H14 0.48 -2.70 5.23; H15 2.02 -3.47 5.74; H16 1.96 -1.73 5.29; C17 1.31 -4.40 3.38; H18 1.79 -5.19 4.00; H19 1.48 -4.66 2.32; H20 0.22 -4.42 3.57; Cl21 -2.21 0.65 2.51; Cl22 0.84 0.48 4.09; Al(s) -0.35 -1.91 0.42; Al(s) 0.75 1.53 0.21; Al(s) 2.79 -1.02 0.21; Al(s) -2.62 0.83 0.18"}}, "notes": ["Whatever has over nine atoms other than H is in a wider cell than the rest. Each energy is taken against its own cell's clean slab.", "No barrier was sought between the gas and its adsorbed state."], "run_times": ["a search for a fragment's poses with the learned potential PET-MAD (132 atoms): 1,002 s on 16 vCPUs (AMD EPYC).", "a search for a step's saddles with the learned potential PET-MAD (132 atoms): 2,947 s on 16 vCPUs (AMD EPYC).", "rev-vdW-DF2 search for a saddle and its ends in our DFT code, with the learned potential PET-MAD choosing the steps, 2 runs (132 atoms): 963 to 26,074 s each on 16 vCPUs (AMD EPYC, Intel Xeon).", "rev-vdW-DF2 relaxation of a slab in our DFT code (110 atoms): 31 s on 16 vCPUs (AMD EPYC).", "rev-vdW-DF2 single point on a slab in our DFT code, with a search for lower electronic states, 3 runs (110 to 132 atoms): 26 to 293 s each on 16 vCPUs (AMD EPYC).", "r²SCAN+rVV10 single point on a slab in our DFT code, with a search for lower electronic states, 2 runs (110 to 132 atoms): 165 to 463 s each on 16 vCPUs (AMD EPYC).", "optB88-vdW single point on a slab in our DFT code, with a search for lower electronic states, 2 runs (110 to 132 atoms): 61 to 131 s each on 16 vCPUs (AMD EPYC, Intel Xeon).", "RPBE single point on a slab in our DFT code, with a search for lower electronic states, 2 runs (110 to 132 atoms): 47 to 212 s each on 16 vCPUs (AMD EPYC, Intel Xeon).", "searches for saddles and their ends with a learned potential, and not DFT (132 atoms): 26 s on one shared H100.", "rev-vdW-DF2 force constants of an adsorbate by finite differences in our DFT code, 4 runs (132 atoms): 851 to 2,937 s each on 16 vCPUs (AMD EPYC, Intel Xeon)."]}